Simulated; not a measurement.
{"formula": "CH8AsN3O4", "space_group": "P2_1/c", "property": "electric field gradients and quadrupole couplings", "method": {"name": "r²SCAN+rVV10", "program": "dft", "known_error": "In our tests on 74 crystals, 83 quadrupole couplings of various elements lay typically 10% from the measured ones, and within 25% four times in five, though small ones can be far off."}, "notes": ["The gradients are for atoms at rest. Vzz is the tensor's principal value of largest size. A coupling is the size of eQVzz/h, for the isotope's tabulated quadrupole moment Q (Stone, IAEA, INDC(NDS)-0833, 2021). A site's number counts its element's sites in the structure's order.", "Our tests had no ²H, and no ¹⁴N in a molecule. Where water or a CH₃, NH₃ or NH₄ group turns, a measured coupling is an average, and can be far smaller.", "The remaining notes are on the crystal's structure and ground state.", "In a crystal of molecules, the gap in r²SCAN+rVV10 was typically 35 to 45% narrower than by G₀W₀ in our tests."], "caution": "Some of these results are doubtful; see the notes after them.", "structure": {"cell": {"a": 5.968, "b": 13.267, "c": 7.753, "beta": 91.72}, "sites": [["C", "4e", 0.1065, 0.1197, 0.0472], ["H", "4e", 0.0887, 0.1475, 0.3025], ["H", "4e", 0.0895, 0.1032, 0.7882], ["H", "4e", 0.139, 0.6668, 0.6283], ["H", "4e", 0.1466, 0.6849, 0.318], ["H", "4e", 0.2604, 0.5369, 0.0636], ["H", "4e", 0.3862, 0.0618, 0.173], ["H", "4e", 0.3811, 0.0599, 0.9454], ["H", "4e", 0.4594, 0.2192, 0.3591], ["As", "4e", 0.4661, 0.6325, 0.8903], ["O", "4e", 0.2186, 0.5888, 0.9743], ["O", "4e", 0.3835, 0.7249, 0.7582], ["O", "4e", 0.3883, 0.0409, 0.7013], ["O", "4e", 0.368, 0.1746, 0.4384], ["N", "4e", 0.0012, 0.1465, 0.1886], ["N", "4e", 0.0095, 0.1305, 0.8917], ["N", "4e", 0.3111, 0.0797, 0.0583]], "relaxed_in": "r²SCAN+rVV10", "starting_structure": "a measured one from the Crystallography Open Database"}, "values": {"sites": {"C": {"Vzz_1e21_V_per_m2": 2.81, "asymmetry": 0.03}, "H1": {"Vzz_1e21_V_per_m2": 3.38, "asymmetry": 0.19, "isotope": "2H", "quadrupole_coupling_size_MHz": 0.234, "highest_NQR_line_MHz": 0.186}, "H2": {"Vzz_1e21_V_per_m2": 3.42, "asymmetry": 0.18, "isotope": "2H", "quadrupole_coupling_size_MHz": 0.237, "highest_NQR_line_MHz": 0.188}, "H3": {"Vzz_1e21_V_per_m2": 3.21, "asymmetry": 0.19, "isotope": "2H", "quadrupole_coupling_size_MHz": 0.222, "highest_NQR_line_MHz": 0.177}, "H4": {"Vzz_1e21_V_per_m2": 3.17, "asymmetry": 0.2, "isotope": "2H", "quadrupole_coupling_size_MHz": 0.219, "highest_NQR_line_MHz": 0.175}, "H5": {"Vzz_1e21_V_per_m2": 2.7, "asymmetry": 0.14, "isotope": "2H", "quadrupole_coupling_size_MHz": 0.186, "highest_NQR_line_MHz": 0.146}, "H6": {"Vzz_1e21_V_per_m2": 3.46, "asymmetry": 0.18, "isotope": "2H", "quadrupole_coupling_size_MHz": 0.239, "highest_NQR_line_MHz": 0.19}, "H7": {"Vzz_1e21_V_per_m2": 3.22, "asymmetry": 0.21, "isotope": "2H", "quadrupole_coupling_size_MHz": 0.223, "highest_NQR_line_MHz": 0.179}, "H8": {"Vzz_1e21_V_per_m2": 2.11, "asymmetry": 0.19, "isotope": "2H", "quadrupole_coupling_size_MHz": 0.146, "highest_NQR_line_MHz": 0.117}, "As": {"Vzz_1e21_V_per_m2": 7.89, "asymmetry": 0.93, "Vzz_axis": "at 87° to its shortest bond (to O)", "isotope": "75As", "quadrupole_coupling_size_MHz": 59.3, "highest_NQR_line_MHz": 33.7}, "O1": {"Vzz_1e21_V_per_m2": -12.3, "asymmetry": 0.94, "isotope": "17O", "quadrupole_coupling_size_MHz": 7.62, "highest_NQR_line_MHz": 2.04}, "O2": {"Vzz_1e21_V_per_m2": 13.2, "asymmetry": 0.11, "isotope": "17O", "quadrupole_coupling_size_MHz": 8.19, "highest_NQR_line_MHz": 2.45}, "O3": {"Vzz_1e21_V_per_m2": 13.1, "asymmetry": 0.07, "isotope": "17O", "quadrupole_coupling_size_MHz": 8.11, "highest_NQR_line_MHz": 2.43}, "O4": {"Vzz_1e21_V_per_m2": 11.9, "asymmetry": 0.97, "isotope": "17O", "quadrupole_coupling_size_MHz": 7.38, "highest_NQR_line_MHz": 1.96}, "N1": {"Vzz_1e21_V_per_m2": -7.9, "asymmetry": 0.38, "isotope": "14N", "quadrupole_coupling_size_MHz": 3.9, "highest_NQR_line_MHz": 3.3}, "N2": {"Vzz_1e21_V_per_m2": -8.27, "asymmetry": 0.34, "isotope": "14N", "quadrupole_coupling_size_MHz": 4.09, "highest_NQR_line_MHz": 3.42}, "N3": {"Vzz_1e21_V_per_m2": -8.43, "asymmetry": 0.33, "isotope": "14N", "quadrupole_coupling_size_MHz": 4.17, "highest_NQR_line_MHz": 3.47}}}, "ground_state": {"method": "r²SCAN+rVV10", "program": "dft", "energy_above_hull_meV_per_atom": 56, "magnetic_order": "none"}, "notes_on_the_results": {"notes": ["By Löwdin's projections, As's p orbital along the axis of Vzz holds 0.66 electrons, and the two across it 0.66 each on average. These counts move charge from anions to cations, so they compare only between sites with like neighbours, and to about 0.03 electron. In our tests an imbalance of under 0.2 electron followed the gradient poorly.", "Where the asymmetry is near 1, Vzz's sign and axis say little.", "The remaining notes are on the crystal's structure and ground state.", "Its volume ends 6% smaller than in the measured structure from which it began. The calculation leaves out thermal and zero-point expansion."]}, "run_times": {"this_property": ["r²SCAN+rVV10 single point with electric field gradients (68 atoms, 84 k-points): 33 s on 16 vCPUs (Intel Xeon).", "r²SCAN+rVV10 single point (68 atoms, 84 k-points): 57 s on 16 vCPUs (Intel Xeon).", "Together these used 24 vCPU-minutes."]}}